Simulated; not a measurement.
{"formula": "Sr2CaWN4", "space_group": "Pmn2_1", "property": "spin–orbit splittings at the band edges", "method": {"name": "r²SCAN with spin–orbit coupling", "program": "dft", "known_error": "In our tests on 11 semiconductors with no atom heavier than tellurium, r²SCAN's split-off energies were typically 5% under the measured ones (in Carrier and Wei, arXiv:cond-mat/0403409), while its gaps are usually too narrow, and its spin splittings have had only one test against measurement (Sakano et al., arXiv:1205.3005)."}, "notes": ["The bands, and so the gap, were made self-consistent with spin–orbit coupling, with no atom moved.", "Coordinates of k are in the reciprocal axes of the conventional cell.", "The remaining notes are on the crystal's structure and ground state.", "The gap in r²SCAN is typically 20 to 30% too narrow, by our tests."], "values": {"r²SCAN_gap_without_the_coupling_eV": 2.46, "r²SCAN_gap_with_the_coupling_eV": 2.46, "valence_top_at": "zone-boundary point k = (0, 0.5, 0)", "conduction_bottom_at": "near k = (0, 0.12, 0)", "valence_spin_splitting_meV": 0, "valence_spin_splitting_coefficient_α_eV_Å": "under 0.05", "conduction_spin_splitting_meV": 1}, "structure": {"cell": {"a": 7.669, "b": 6.862, "c": 5.637}, "sites": [["Sr", "4b", 0.2443, 0.1762, 0], ["Ca", "2a", 0, 0.3563, 0.4923], ["W", "2a", 0, 0.6703, 0.9682], ["N", "2a", 0, 0.4103, 0.0739], ["N", "2a", 0, 0.6605, 0.6416], ["N", "4b", 0.2099, 0.8042, 0.044]], "relaxed_in": "r²SCAN", "starting_structure": "a calculated one from the Alexandria database"}, "ground_state": {"method": "r²SCAN", "program": "dft", "energy_above_hull_meV_per_atom": 55, "magnetic_order": "none"}, "notes_on_the_results": {"notes": ["Without the coupling, neither edge is a threefold level that lies clear of the other bands, so no split-off energy is given.", "Spins at the valence edge: the band's two branches lie within 1 meV of each other. Near the zone-boundary point k = (0, 0.5, 0) they have no splitting that is linear in k, or one with a coefficient under 0.05 eV Å. The fit gives about 0.013, which is too small to be resolved here.", "Spins at the conduction edge: the band's two branches lie within 1 meV of each other. The edge lies 0.114 Å⁻¹ from Γ, where time reversal makes them meet, and 8.0 meV lower than the band there. That is more than the splitting, so the edge has been moved by something else, and no linear coefficient describes it."]}, "run_times": {"this_property": ["r²SCAN+SOC single point with band energies (16 atoms, 36 k-points, with a search for the band edges over many further k-points): 83 s on 16 vCPUs (AMD EPYC)."]}}